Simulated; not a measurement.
{"material": "Hf0.5Zr0.5O2 with Sc on 6.25% of the cation sites and W on 3.12% of the cation sites, stress-free", "series": ["Hf0.5Zr0.5O2 with 2 X on cation sites and 1 W on cation sites, in a cell of 32 formula units, stress-free: the element X changes", "Fluorite oxides with 2 Sc on cation sites and 1 W on cation sites, in a cell of 32 formula units, stress-free: the host changes", "Hf0.5Zr0.5O2 with 2n Sc on cation sites and n W on cation sites, in a cell of 32 formula units, stress-free: the number n changes"], "method": "Plane-wave PAW DFT in our DFT code, with static nuclei, in a neutral periodic cell of 32 formula units, Zr15Hf14Sc2WO64. Structures were searched with the learned potential PET-MAD, which also proposed the steps, and relaxed on r²SCAN+rVV10's forces at the k-point (¼, ¼, ¼). Values in r²SCAN, PBEsol and LDA are each relaxed again in that functional, on its own lattice, and HSE06's are single points on the r²SCAN+rVV10 structures. Energies, gaps and charges are taken on four k-points that include Γ, after a search for lower electronic states, which also tries spin in the main method, and in the others if the gap is narrow. A gap is between the last filled and the first empty level there, a defect's included. The smooth cutoff is centred at 570 eV, or 510 eV in HSE06. The cell's edges are free and its angles held, but for the monoclinic phase's own. The polar phase's long axis is a, its polar and spacer layers alternate along b, and its polar axis is c. Space groups are those of the pure oxides. Each phase was tested for a plateau by relaxing its atoms further, towards 0.001 eV/Å, and then its cell if they moved, and any fall of over 0.5 meV per formula unit was kept. The cations are in one fixed quasi-random arrangement. Coordinations are Hoppe's effective ones, with their weighted bond lengths. The search for the tetragonal phase leans against forms in which Hf and Zr lose their eighth bond, and of two searches for a sevenfold phase, one that keeps it whole is preferred to one that half collapses. Two cells' levels are lined up by the mean electrostatic potential at their O atoms. There is no vibrational, surface or interface energy.", "known_errors": ["The checks against measurements give mean differences, for r²SCAN+rVV10 unless another method is named. Our marks were set beforehand. A value's is in brackets, and changes between compositions or stresses have to be within 50% of their size, with 80% going the right way.", "The polar phase's lattice constants, against measured ones of HfO2 with Ce, Y or Zr and of ZrO2: 0.6% off on 16 values (mark 1%). This met our marks.", "The HSE06 gap, against a film of Hf0.5Zr0.5O2: 6% too high on 1 value (mark 10%). This met our marks.", "The tetragonal phase's energy over the monoclinic's at 0 K, against the heats of that change in hot HfO2 and ZrO2: 28% too high on 2 values (mark 30%); the change is 98% off. This missed our marks.", "Whether the dopants with which one lab found a high remanent polarisation (Y, La, Sr, Ba, Nd, Sm and Er) favour polar over monoclinic HfO2, at 6.25%, more than those with a low one (Al, Ga, In, Mg, Co and Ni): 42 of 42 pairs go the right way. This met our marks. The order within either group wasn't tested.", "Which way HfO2's phases move with more Y, Sr, Ba, Mg or Ce, against experiment: 5 of 6 go the right way. This met our marks. The wrong one is Mg's.", "Other dopants weren't checked, nor the effects of vacancies or strain.", "VASP's r²SCAN+rVV10 differs by 6% on 23 energies (of 36 meV per formula unit on average).", "In undoped crystals, on 33 energies (of 47 meV per formula unit on average), the differences from the RPA are 6% for r²SCAN+rVV10, 33% for r²SCAN, 13% for PBEsol, 35% for LDA and 50% for HSE06.", "A doped cell's stress-free phases are searched twice, the second time harder. So a lower form may remain.", "Another quasi-random arrangement of the dopants changed 84 energies between phases by 24% on average, and 28 meV per formula unit at most."], "doubts": ["Some of these results are doubtful; see the notes after them."], "energy_over_the_polar_phase_meV_per_formula_unit": {"monoclinic (P2₁/c)": {"r²SCAN+rVV10": -37.2, "r²SCAN": -53.5, "PBEsol": -54.9, "LDA": -43.1, "HSE06": -63.3, "methods_agree_on_the_sign": "yes"}, "antipolar orthorhombic (Pbca)": {"r²SCAN+rVV10": -14.2, "r²SCAN": -9.8, "PBEsol": -11.5, "LDA": -14.0, "HSE06": -7.0, "methods_agree_on_the_sign": "yes"}, "tetragonal (P4₂/nmc)": {"r²SCAN+rVV10": 44.7, "r²SCAN": 45.8, "PBEsol": 43.1, "LDA": 34.3, "HSE06": 43.7, "methods_agree_on_the_sign": "yes"}, "non-polar orthorhombic (Pbcn)": {"r²SCAN+rVV10": 73.1, "r²SCAN": 32.2, "PBEsol": 70.8, "HSE06": 5.3, "methods_agree_on_the_sign": "yes among these, but there is no value in LDA"}}, "lowest_of_these": {"r²SCAN+rVV10": "monoclinic", "r²SCAN": "monoclinic", "PBEsol": "monoclinic", "LDA": "monoclinic", "HSE06": "monoclinic"}, "r²SCAN+rVV10_over_the_polar_phase_in_two_other_quasi_random_arrangements_searched_once_meV_per_formula_unit": [{"monoclinic": -38.9, "antipolar": -15.9, "tetragonal": 35.4, "Pbcn": 65.8}, {"monoclinic": -37.5, "antipolar": -14.0, "tetragonal": 42.2, "Pbcn": 66.5}], "changes": {"from": "Hf0.5Zr0.5O2, stress-free", "the monoclinic (P2₁/c) phase's energy over the polar phase's, in meV per formula unit": {"r²SCAN+rVV10": 1.7, "r²SCAN": 2.2, "PBEsol": 1.5, "LDA": 1.1, "HSE06": 2.3, "methods_agree_on_the_sign": "too close to tell"}, "the antipolar orthorhombic (Pbca) phase's energy over the polar phase's, in meV per formula unit": {"r²SCAN+rVV10": 2.6, "r²SCAN": 3.2, "PBEsol": 2.5, "LDA": 1.9, "HSE06": 3.5, "methods_agree_on_the_sign": "too close to tell"}, "the tetragonal (P4₂/nmc) phase's energy over the polar phase's, in meV per formula unit": {"r²SCAN+rVV10": -9.2, "r²SCAN": -10.6, "PBEsol": -7.4, "LDA": -4.9, "HSE06": -10.5, "methods_agree_on_the_sign": "yes"}, "the non-polar orthorhombic (Pbcn) phase's energy over the polar phase's, in meV per formula unit": {"r²SCAN+rVV10": -15.2, "r²SCAN": -14.3, "PBEsol": -14.7, "HSE06": -14.2, "methods_agree_on_the_sign": "yes among these, but there is no value in LDA"}, "the polar phase's gap, in eV": {"r²SCAN+rVV10": -1.65, "r²SCAN": -1.61, "PBEsol": -1.45, "LDA": -1.51, "HSE06": -1.73, "methods_agree_on_the_sign": "yes"}, "the polar phase's last filled and first empty levels, in eV": {"HSE06": [0.07, -1.66]}}, "phases": {"polar orthorhombic (Pca2₁)": {"search": "PET-MAD relaxed 51 starts, of which 51 kept this phase, and r²SCAN+rVV10 refined 2.", "r²SCAN+rVV10": {"a_b_c_A": [5.247, 5.029, 5.058], "volume_per_cation_site_A3": 33.37, "by_element": {"Sc": {"coordination": 6.5, "bond_A": 2.149, "bader_charge_e": 2.13}, "Hf": {"coordination": 6.7, "bond_A": 2.13, "bader_charge_e": 2.73}, "Zr": {"coordination": 6.7, "bond_A": 2.143, "bader_charge_e": 2.69}, "W": {"coordination": 6.2, "bond_A": 1.966, "bader_charge_e": 3.14}, "O": {"coordination": 3.4, "bond_A": 2.126, "bader_charge_e": -1.34}}, "mean_anion_shifts_from_fluorite_A": {"tetragonal_along_a": 0.357, "polar_along_c": 0.284, "antipolar_along_c": 0.284}, "rms_shift_from_the_pure_phase_A": 0.06}, "r²SCAN": {"a_b_c_A": [5.264, 5.041, 5.073]}, "PBEsol": {"a_b_c_A": [5.238, 5.024, 5.051]}, "LDA": {"a_b_c_A": [5.192, 4.986, 5.008]}, "gap_eV": {"r²SCAN+rVV10": 2.93, "r²SCAN": 2.97, "PBEsol": 2.58, "LDA": 2.54, "HSE06": 3.99}}, "monoclinic (P2₁/c)": {"search": "PET-MAD relaxed 51 starts, of which 51 kept this phase, and r²SCAN+rVV10 refined 2.", "r²SCAN+rVV10": {"a_b_c_A": [5.268, 5.101, 5.198], "angles_deg": [90.0, 90.0, 99.2], "volume_per_cation_site_A3": 34.47, "by_element": {"Sc": {"coordination": 6.4, "bond_A": 2.145, "bader_charge_e": 2.12}, "Hf": {"coordination": 6.7, "bond_A": 2.126, "bader_charge_e": 2.72}, "Zr": {"coordination": 6.7, "bond_A": 2.138, "bader_charge_e": 2.68}, "W": {"coordination": 6.3, "bond_A": 1.968, "bader_charge_e": 3.13}, "O": {"coordination": 3.4, "bond_A": 2.126, "bader_charge_e": -1.34}}}, "r²SCAN": {"a_b_c_A": [5.307, 5.126, 5.193], "angles_deg": [90.0, 90.0, 99.5]}, "PBEsol": {"a_b_c_A": [5.276, 5.104, 5.184], "angles_deg": [90.0, 90.0, 99.6]}, "LDA": {"a_b_c_A": [5.219, 5.058, 5.152], "angles_deg": [90.0, 90.0, 99.6]}, "gap_eV": {"r²SCAN+rVV10": 2.83, "r²SCAN": 2.82, "PBEsol": 2.44, "LDA": 2.44, "HSE06": 3.85}, "last_filled_and_first_empty_levels'_shifts_from_the_polar_phase_eV": {"HSE06": [0.02, -0.12]}}, "antipolar orthorhombic (Pbca)": {"search": "PET-MAD relaxed 51 starts, of which 51 kept this phase, and r²SCAN+rVV10 refined 2.", "r²SCAN+rVV10": {"a_b_c_A": [5.23, 5.002, 5.06], "volume_per_cation_site_A3": 33.09, "by_element": {"Sc": {"coordination": 6.8, "bond_A": 2.165, "bader_charge_e": 2.14}, "Hf": {"coordination": 6.8, "bond_A": 2.133, "bader_charge_e": 2.73}, "Zr": {"coordination": 6.8, "bond_A": 2.145, "bader_charge_e": 2.69}, "W": {"coordination": 6.6, "bond_A": 1.983, "bader_charge_e": 3.14}, "O": {"coordination": 3.4, "bond_A": 2.13, "bader_charge_e": -1.34}}}, "r²SCAN": {"a_b_c_A": [5.24, 5.016, 5.075]}, "PBEsol": {"a_b_c_A": [5.223, 4.997, 5.053]}, "LDA": {"a_b_c_A": [5.184, 4.958, 5.009]}, "gap_eV": {"r²SCAN+rVV10": 2.96, "r²SCAN": 2.95, "PBEsol": 2.58, "LDA": 2.58, "HSE06": 4.01}, "last_filled_and_first_empty_levels'_shifts_from_the_polar_phase_eV": {"HSE06": [-0.13, -0.11]}}, "tetragonal (P4₂/nmc)": {"search": "PET-MAD relaxed 59 starts, of which 57 kept this phase, and r²SCAN+rVV10 refined 7.", "r²SCAN+rVV10": {"a_b_c_A": [5.186, 5.063, 5.063], "volume_per_cation_site_A3": 33.24, "by_element": {"Sc": {"coordination": 6.4, "bond_A": 2.157, "bader_charge_e": 2.14}, "Hf": {"coordination": 6.5, "bond_A": 2.135, "bader_charge_e": 2.74}, "Zr": {"coordination": 6.7, "bond_A": 2.153, "bader_charge_e": 2.7}, "W": {"coordination": 4.2, "bond_A": 1.837, "bader_charge_e": 3.09}, "O": {"coordination": 3.2, "bond_A": 2.127, "bader_charge_e": -1.35}}, "rms_shift_from_the_pure_phase_A": 0.13, "share_of_Hf_and_Zr_with_eight_bonds_of_those_that_vacancies_allow": 0.97}, "r²SCAN": {"a_b_c_A": [5.214, 5.074, 5.076]}, "PBEsol": {"a_b_c_A": [5.171, 5.056, 5.056]}, "LDA": {"a_b_c_A": [5.104, 5.016, 5.013]}, "gap_eV": {"r²SCAN+rVV10": 3.25, "r²SCAN": 3.26, "PBEsol": 2.87, "LDA": 2.77, "HSE06": 4.29}, "last_filled_and_first_empty_levels'_shifts_from_the_polar_phase_eV": {"HSE06": [-0.16, 0.15]}}, "non-polar orthorhombic (Pbcn)": {"search": "PET-MAD relaxed 51 starts, of which 51 kept this phase, and r²SCAN+rVV10 refined 2.", "r²SCAN+rVV10": {"a_b_c_A": [5.687, 4.939, 5.199], "volume_per_cation_site_A3": 36.5, "by_element": {"Sc": {"coordination": 5.9, "bond_A": 2.106, "bader_charge_e": 2.14}, "Hf": {"coordination": 5.7, "bond_A": 2.076, "bader_charge_e": 2.73}, "Zr": {"coordination": 5.8, "bond_A": 2.095, "bader_charge_e": 2.7}, "W": {"coordination": 5.6, "bond_A": 1.911, "bader_charge_e": 3.18}, "O": {"coordination": 2.8, "bond_A": 2.076, "bader_charge_e": -1.35}}}, "r²SCAN": {"a_b_c_A": [5.73, 4.933, 5.223]}, "PBEsol": {"a_b_c_A": [5.695, 4.93, 5.195]}, "gap_eV": {"r²SCAN+rVV10": 3.46, "r²SCAN": 3.48, "PBEsol": 3.11, "HSE06": 4.51}, "last_filled_and_first_empty_levels'_shifts_from_the_polar_phase_eV": {"HSE06": [-0.37, 0.14]}}}, "r²SCAN+rVV10_structure_of_the_polar_phase": {"cell_A": [[10.494, 0.0, 0.0], [0.0, 10.058, 0.0], [0.0, 0.0, 10.116]], "fractional_positions": {"Sc": "0.0155 0.0084 0.9999; 0.5202 0.5026 0.5061", "Hf": "0.0171 0.0101 0.4987; 0.9848 0.2384 0.7486; 0.0131 0.5095 0.5010; 0.9811 0.7461 0.2531; 0.2691 0.2422 0.4992; 0.2641 0.7413 0.5017; 0.4884 0.2428 0.2573; 0.4849 0.2409 0.7502; 0.5177 0.5075 0.9986; 0.4847 0.7400 0.2498; 0.7345 0.0098 0.7516; 0.7677 0.2393 0.9999; 0.7669 0.2416 0.5014; 0.7676 0.7430 0.9994", "Zr": "0.9834 0.2396 0.2492; 0.0137 0.5083 0.9991; 0.9824 0.7451 0.7526; 0.2328 0.0096 0.2474; 0.2328 0.0088 0.7483; 0.2622 0.2387 0.9928; 0.2354 0.5089 0.7484; 0.2680 0.7463 0.9965; 0.5152 0.0099 0.0019; 0.5154 0.0058 0.5002; 0.4858 0.7376 0.7459; 0.7355 0.0095 0.2486; 0.7314 0.5092 0.2519; 0.7343 0.5071 0.7504; 0.7621 0.7402 0.5007", "W": "0.2324 0.5120 0.2496", "O": "0.1336 0.1512 0.1263; 0.1186 0.1464 0.3756; 0.1326 0.1454 0.6225; 0.1193 0.1481 0.8720; 0.0718 0.4203 0.1924; 0.1887 0.4163 0.4182; 0.0683 0.4082 0.6758; 0.1834 0.4120 0.9330; 0.1453 0.6377 0.1333; 0.1143 0.6412 0.3723; 0.1324 0.6446 0.6241; 0.1162 0.6451 0.8786; 0.0685 0.9075 0.1812; 0.1834 0.9097 0.4302; 0.0655 0.9109 0.6767; 0.1839 0.9106 0.9273; 0.3832 0.1195 0.1269; 0.3665 0.1045 0.3752; 0.3831 0.1074 0.6238; 0.3680 0.1037 0.8744; 0.3093 0.3602 0.1915; 0.4334 0.3372 0.4321; 0.3155 0.3383 0.6808; 0.4316 0.3403 0.9314; 0.3790 0.5980 0.1284; 0.3496 0.6049 0.3639; 0.3814 0.6048 0.6198; 0.3688 0.6053 0.8747; 0.3203 0.8426 0.1767; 0.4335 0.8338 0.4307; 0.3160 0.8390 0.6789; 0.4357 0.8390 0.9308; 0.6345 0.1470 0.1267; 0.6173 0.1447 0.3760; 0.6342 0.1449 0.6261; 0.6162 0.1461 0.8763; 0.5633 0.4092 0.1792; 0.6852 0.4063 0.4281; 0.5674 0.4085 0.6871; 0.6840 0.4100 0.9348; 0.6305 0.6459 0.1244; 0.6125 0.6440 0.3749; 0.6342 0.6431 0.6268; 0.6180 0.6453 0.8763; 0.5642 0.9117 0.1845; 0.6843 0.9116 0.4324; 0.5655 0.9110 0.6820; 0.6837 0.9128 0.9336; 0.8823 0.1060 0.1246; 0.8683 0.1070 0.3750; 0.8840 0.1032 0.6241; 0.8648 0.1097 0.8719; 0.8212 0.3443 0.1773; 0.9363 0.3395 0.4326; 0.8183 0.3386 0.6798; 0.9358 0.3402 0.9298; 0.8874 0.6103 0.1260; 0.8653 0.6052 0.3766; 0.8842 0.6053 0.6257; 0.8664 0.6042 0.8769; 0.8136 0.8380 0.1828; 0.9335 0.8405 0.4301; 0.8140 0.8400 0.6825; 0.9310 0.8400 0.9306"}}, "notes_on_the_results": {"doubts": ["In LDA, the Pbcn phase relaxed to a structure nearer to the polar phase. It ended 0.06 Å rms from the pure polar phase, with 0 atoms over 0.7 Å from its sites, and 1% of the way to the antipolar phase."]}, "run_times": ["one phase's search with PET-MAD, and its r²SCAN+rVV10 relaxations in our DFT code, 20 runs (96 atoms): 118 to 1,089 s each on 8 vCPUs (AMD EPYC, AMD EPYC 9755, Intel Xeon).", "tighter r²SCAN+rVV10 relaxations of the phases in our DFT code, 15 runs (96 atoms): 54 to 102 s each on 8 vCPUs (AMD EPYC 9755).", "r²SCAN+rVV10 single points in our DFT code, with a search for lower electronic states and Bader charges (96 atoms): 2,487 s on 8 vCPUs (AMD EPYC 9755).", "the phases, bands and saddle relaxed again in r²SCAN, in our DFT code, with steps from PET-MAD (96 atoms): 2,772 s on 8 vCPUs (AMD EPYC 9755).", "tighter r²SCAN relaxations of the phases in our DFT code (96 atoms): 321 s on 8 vCPUs (AMD EPYC 9755).", "r²SCAN single points in our DFT code, with a search for lower electronic states (96 atoms): 1,026 s on 8 vCPUs (AMD EPYC 9755).", "the phases, bands and saddle relaxed again in PBEsol, in our DFT code, with steps from PET-MAD (96 atoms): 1,159 s on 8 vCPUs (AMD EPYC).", "tighter PBEsol relaxations of the phases in our DFT code (96 atoms): 288 s on 8 vCPUs (AMD EPYC 9755).", "PBEsol single points in our DFT code, with a search for lower electronic states (96 atoms): 265 s on 8 vCPUs (AMD EPYC 9755).", "the phases, bands and saddle relaxed again in LDA, in our DFT code, with steps from PET-MAD (96 atoms): 3,691 s on 8 vCPUs (AMD EPYC 9755).", "tighter LDA relaxations of the phases in our DFT code (96 atoms): 200 s on 8 vCPUs (AMD EPYC 9755).", "LDA single points in our DFT code, with a search for lower electronic states (96 atoms): 172 s on 8 vCPUs (AMD EPYC 9755).", "HSE06 single points in our DFT code, with a search for lower electronic states, 2 runs (96 atoms): 79 to 87 s each on one H100.", "r²SCAN+rVV10 single points in our DFT code, with a search for lower electronic states, 3 runs (96 atoms): 225 to 420 s each on 8 vCPUs (AMD EPYC 9755)."]}